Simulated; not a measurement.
{"formula": "Ti5MoZn2", "space_group": "I4/mmm", "property": "magnetic ground state among collinear orders", "method": {"name": "r²SCAN", "program": "dft", "known_error": "On metals with no moment on V to Ni or in an f shell in our tests, it told rightly whether a magnet has a net moment or is an antiferromagnet in 4 of 7, gave moments to 7 of 18 that have no magnetic order, and made weak magnets' moments several times too large. Its competing phases and elements may have used any of our builds. Put on one zero, their energies agreed within 0.13 meV per atom in nine of ten, but about one magnetic run in fifty ended in another state."}, "notes": ["The moments are spins alone, and a site's is that within a sphere whose radius is about 0.4 of its atom's shortest bond.", "A label such as Ti1 counts that element's sites, in the structure's order.", "r²SCAN can give a metal moments that are too large, or that the real one lacks, and can choose the wrong order."], "caution": "Some of these results are doubtful; see the notes after them.", "structure": {"cell": {"a": 4.58, "c": 12.224}, "sites": [["Ti", "2a", 0, 0, 0], ["Ti", "8g", 0, 0.5, 0.1238], ["Mo", "2b", 0, 0, 0.5], ["Zn", "4e", 0, 0, 0.2494]], "relaxed_in": "r²SCAN", "starting_structure": "a calculated one from the Alexandria database"}, "values": {"magnetic_order": "ferromagnetic", "kind_of_order_is_decided_in_this_method": true, "net_moment_μB_per_formula_unit": 3.1, "magnetisation_T": 0.28, "site_moments_μB": {"Ti1": 1.05, "Ti2": 0.36, "Mo": -0.28}, "spin_polarisation_at_fermi_level_percent": -8, "list_of_orders": [{"order": "parallel spins", "energy_meV_per_magnetic_atom": 0}, {"order": "spins opposed in 1/4 of the Ti1–Ti1 pairs at 4.58 Å and 1/4 at 6.92 Å", "energy_meV_per_magnetic_atom": 12.2}, {"order": "spins opposed in none of the Ti1–Ti1 pairs at 4.58 Å and all at 6.92 Å", "energy_meV_per_magnetic_atom": 14.1}, {"order": "spins opposed in all of the Ti1–Ti1 pairs at 4.58 Å and half at 6.92 Å", "energy_meV_per_magnetic_atom": 25}]}, "ground_state": {"method": "r²SCAN", "program": "dft", "energy_above_hull_meV_per_atom": 35}, "notes_on_the_results": {"notes": ["By their coarse meshes of k-points, the list's energies can be several meV off.", "The polarisation is averaged over about 0.1 eV, and is negative since it favours the minority spin.", "The opposed moments on Mo are too small to count in the order's name, and over 0.5 μB they would make it ferrimagnetic.", "This is the lowest state found from seven collinear starts. The list's distances and energies, per magnetic atom, are from rougher runs with fewer k-points, on the structure relaxed from parallel spins. With the two compared states relaxed and with the full k-points, the best other state of short period (spins opposed in all of the pairs at 4.58 Å and half at 6.92 Å) lies 12.8 meV per magnetic atom higher. An order that turns over less often, as with two layers up and two down, or unevenly, as with one spin in four, lies closer to parallel spins, at +8.4 meV per magnetic atom with the full k-points, but isn't counted as the best other state. The list leaves out further states, from +27 up. The atoms that count as magnetic here are 1/5 of the Ti."]}}